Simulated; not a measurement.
{"material": "amorphous SiO₂/largely crystalline HfO₂ with an oxide layer of 75% P and 25% Pr", "family": "dipole layers between amorphous silica and largely crystalline hafnia", "design": {"dopant": "P", "codopant": "Pr", "share": 25}, "added_cations_1e14_per_cm2": {"P": 5.44, "Pr": 1.81}, "method": "Learned potentials made this structure. NEP89 quenched the two films, and PET-MAD relaxed them, and then, with every mass set to 25 u, melted the middle of the stack at 5000 K, held it at 3200 K for 4.5 ps, cooled it to 1400 K in 9 ps and then to 100 K, and relaxed it. r²SCAN in our DFT code at 500 eV (PAW, Γ point, dipole correction) then relaxed it for up to 12 steps, towards 0.12 eV/Å. Atoms tagged 0 stayed where the potentials put them, and those tagged 2 moved as one body. The undoped stacks' and crystalline oxides' values were calculated beforehand in our DFT code, with the same PAW files. A threshold shift is the vacuum step of a blank, which is the same stack with a layer of HfO₂, less this stack's. The learned potential is poor for open 4f shells, so it melted La in place of Pr, and only the DFT relaxation tells the two apart. There Pr is trivalent, with its 4f electrons held in the core, so their levels are left out of the gap. In trials with P alone, no chain of bonds joined the silica to the hafnia in 3 of 16 cells. The shift of such a cell is that of two separate faces with the oxide between them, and not of a bonded gate stack.", "check_against_measurements": "This method missed its check: for six elements, differences between mean shifts were 0.32 V off, where 0.25 was allowed and predicting no change gives 0.44. That supports a large change's direction, and not its size. The other quantities are unchecked. No measured shift was compared for P. No measured shift was compared for Pr.", "limits": "There is no silicon channel, gate metal or fixed charge, and the layer was put at the interface by hand. The potentials have no explicit long-range electrostatics. PET-MAD's energies favour large dipoles more than r²SCAN's do, so it probably exaggerates differences between layers. The slab's free faces can set its gap. The melt's height is fixed by an assumed volume for each oxide, which the added thickness mostly repeats.", "note": "This is one small glass. Its step scatters from glass to glass by 0.6 to 1.2 V, depending on the layer, so only the mean of many is a prediction. A state's shares are as our DFT code divides it among the atoms, and another division would give other shares.", "caution": "Some of these results are doubtful; see the notes after them.", "zero_of_the_shifts": "The blank only adds HfO₂ to HfO₂, which should shift nothing, yet its vacuum step lies 0.26 ± 0.05 V from that of the stack with no layer, for an unknown cause. So the zero of these shifts is unsure by about that much, and those from the blank were mostly more negative than the measured ones.", "threshold_shift_of_all_cells_V": {"mean": -0.481, "standard_error": 0.098, "cells": 127, "mean_from_the_stack_with_no_layer": -0.208}, "r2SCAN": {"vacuum_step_hafnia_less_silica_eV": -1.822, "slab_gap_eV": 3.389, "highest_filled_state_shares": {"O": 0.95, "Si": 0.04, "Hf": 0.0, "P": 0.0, "Pr": 0.01}, "lowest_empty_state_shares": {"O": 0.38, "Si": 0.0, "Hf": 0.61, "P": 0.0, "Pr": 0.0}, "threshold_shift_V": 0.427, "largest_force_left_eV_per_angstrom": 0.074, "dopants": {"P": {"effective_coordination_number": 3.95, "oxygen_bond_angstrom": 1.538, "share_of_its_oxygens_on_Si": 0.17, "share_of_its_oxygens_on_Hf": 0.61}, "Pr": {"effective_coordination_number": 4.53, "oxygen_bond_angstrom": 2.344, "share_of_its_oxygens_on_Si": 0.22, "share_of_its_oxygens_on_Hf": 0.33}}, "Si_O_Si_bridges": 45, "oxygens_on_one_Si": 6, "O_O_bonds": 0}, "structure_from_the_learned_potentials": {"cell_angstrom": [10.5, 10.5, 30.0], "elements": "O O Si O Si O O O O O Si Si O O O O O O O Si O O Si O O O O O Si O O O O Si O Si O Si O O Si O O O Si O O O Si O Si Si Si Si Si O O O O O O O O O Si Si Si Si O Si O Si O O O Hf O O O O O O O Hf Hf O O O O O Hf Hf O O O O O O Hf Hf O O Hf O Hf O O Hf Hf O Hf Hf O O Hf O Hf O O Hf O O O O O O Hf O Hf O O Hf O O O Hf O Hf Hf O O Hf Hf O O P O O O Pr O O O O Pr O O P O O O O P P O O O P O P", "tags": "11101100100001111100010011001010101110101001101101000000001100000111111121221212111222211121221111211111122112211222122221212222112211121122211211111111111111111111111111", "positions_angstrom": [[4.068, 3.726, 13.86], [10.312, 4.217, 9.454], [1.302, 0.68, 9.184], [2.556, 7.418, 8.613], [1.44, 1.739, 11.837], [1.24, 8.687, 16.68], [2.048, 0.667, 7.786], [3.734, 3.728, 5.852], [1.391, 9.643, 9.682], [0.396, 8.59, 7.568], [4.088, 7.032, 8.262], [5.14, 9.681, 6.733], [4.251, 5.845, 7.175], [3.946, 4.921, 11.633], [8.471, 9.8, 11.84], [8.795, 3.949, 11.712], [0.26, 7.466, 10.019], [2.345, 6.952, 11.441], [7.866, 5.01, 7.463], [4.957, 4.532, 6.537], [5.914, 10.472, 7.935], [8.332, 10.419, 8.914], [1.022, 4.642, 8.426], [4.654, 8.32, 7.472], [8.498, 1.387, 13.503], [6.468, 9.094, 10.204], [7.579, 8.41, 7.764], [7.849, 2.363, 8.202], [10.255, 4.181, 11.101], [9.134, 9.117, 5.691], [0.148, 5.578, 11.724], [1.551, 3.405, 7.514], [6.98, 4.164, 9.812], [1.189, 8.236, 8.916], [0.244, 0.702, 12.17], [0.712, 7.031, 11.52], [6.539, 8.22, 12.686], [7.139, 3.821, 8.282], [3.757, 7.854, 16.374], [9.204, 5.132, 5.32], [3.214, 5.863, 10.556], [6.347, 9.361, 5.658], [3.873, 10.435, 6.06], [2.232, 5.043, 9.506], [6.846, 9.53, 11.753], [7.524, 7.031, 5.577], [7.207, 6.002, 11.497], [0.811, 3.207, 11.786], [2.306, 0.413, 6.202], [2.068, 1.472, 10.368], [7.704, 5.474, 5.915], [7.001, 9.549, 8.758], [0.225, 5.644, 5.708], [2.143, 3.384, 5.972], [7.676, 8.526, 6.138], [5.615, 3.677, 7.753], [6.231, 4.824, 5.508], [2.024, 1.841, 5.469], [4.499, 6.51, 9.738], [10.379, 1.384, 8.859], [0.423, 7.21, 5.252], [0.58, 5.734, 7.302], [1.295, 9.807, 5.536], [1.266, 4.502, 5.143], [0.193, 8.676, 5.976], [6.93, 6.713, 12.91], [7.319, 4.395, 11.33], [8.793, 1.412, 9.183], [0.024, 7.741, 12.866], [9.077, 0.799, 12.151], [6.213, 3.69, 12.294], [4.964, 4.581, 12.835], [9.189, 6.889, 23.022], [2.704, 8.147, 18.559], [7.439, 9.642, 24.796], [5.692, 8.353, 24.416], [7.42, 2.824, 21.128], [2.194, 4.369, 22.832], [0.265, 0.462, 21.177], [3.943, 1.959, 24.855], [5.101, 0.428, 19.991], [8.21, 4.659, 18.84], [10.27, 5.541, 21.029], [9.195, 3.111, 24.42], [0.441, 0.525, 23.322], [5.697, 4.361, 22.836], [0.445, 1.959, 24.849], [0.274, 8.015, 20.838], [6.403, 9.109, 15.525], [4.016, 2.909, 20.946], [9.19, 8.354, 24.414], [9.316, 9.608, 20.72], [3.936, 9.644, 24.79], [7.44, 7.202, 24.843], [5.626, 3.953, 18.845], [7.092, 2.272, 16.953], [5.605, 7.636, 19.3], [7.546, 0.078, 21.185], [7.441, 5.77, 23.316], [9.072, 1.934, 17.235], [7.908, 8.371, 17.864], [7.803, 8.148, 20.585], [3.7, 7.259, 20.011], [9.911, 6.769, 18.865], [9.637, 9.022, 17.011], [3.938, 7.204, 24.842], [3.941, 4.399, 24.788], [2.523, 4.074, 20.679], [0.755, 1.283, 19.336], [0.437, 9.645, 24.787], [3.939, 5.772, 23.316], [7.133, 4.253, 17.134], [7.22, 5.507, 20.991], [7.445, 1.957, 24.857], [3.942, 0.525, 23.328], [0.443, 4.4, 24.784], [5.717, 8.228, 16.99], [5.695, 9.612, 22.838], [2.192, 6.892, 23.018], [5.695, 3.108, 24.423], [2.194, 1.64, 23.034], [6.614, 6.251, 17.295], [5.691, 6.886, 23.026], [2.729, 0.575, 19.087], [2.188, 9.615, 22.832], [9.193, 4.364, 22.833], [2.194, 3.111, 24.418], [5.694, 1.636, 23.041], [6.032, 9.253, 20.796], [9.207, 2.108, 19.262], [9.192, 1.64, 23.036], [7.443, 0.523, 23.329], [0.793, 3.105, 20.376], [9.033, 3.849, 16.431], [4.048, 5.542, 21.09], [2.19, 8.356, 24.412], [4.102, 8.637, 21.192], [5.84, 3.884, 20.903], [0.44, 5.774, 23.31], [7.446, 4.398, 24.791], [9.185, 9.615, 22.836], [9.035, 3.729, 20.522], [7.631, 6.703, 19.144], [0.442, 7.204, 24.838], [1.93, 6.295, 17.012], [4.218, 0.522, 18.74], [9.56, 8.103, 15.171], [3.103, 3.954, 18.539], [4.872, 3.965, 16.602], [0.906, 4.372, 16.293], [4.258, 1.441, 14.798], [1.777, 6.15, 19.941], [4.738, 9.972, 17.781], [4.484, 1.9, 17.982], [6.57, 0.725, 14.585], [2.688, 1.784, 12.891], [2.128, 2.864, 15.074], [3.279, 2.402, 14.213], [0.093, 5.866, 14.601], [0.605, 2.174, 17.507], [10.077, 10.075, 18.817], [8.354, 6.545, 13.729], [0.305, 6.677, 20.117], [9.799, 7.042, 14.114], [5.686, 5.863, 13.587], [6.046, 0.215, 12.42], [8.676, 1.663, 10.777], [2.382, 7.747, 17.088], [9.051, 0.201, 16.29], [4.43, 3.472, 17.946]]}, "structure_after_r2SCAN": {"cell_angstrom": [10.5, 10.5, 30.0], "elements": "O O Si O Si O O O O O Si Si O O O O O O O Si O O Si O O O O O Si O O O O Si O Si O Si O O Si O O O Si O O O Si O Si Si Si Si Si O O O O O O O O O Si Si Si Si O Si O Si O O O Hf O O O O O O O Hf Hf O O O O O Hf Hf O O O O O O Hf Hf O O Hf O Hf O O Hf Hf O Hf Hf O O Hf O Hf O O Hf O O O O O O Hf O Hf O O Hf O O O Hf O Hf Hf O O Hf Hf O O P O O O Pr O O O O Pr O O P O O O O P P O O O P O P", "tags": "11101100100001111100010011001010101110101001101101000000001100000111111121221212111222211121221111211111122112211222122221212222112211121122211211111111111111111111111111", "positions_angstrom": [[4.131, 3.641, 13.777], [10.323, 4.229, 9.471], [1.294, 0.673, 9.182], [2.556, 7.418, 8.613], [1.395, 1.72, 11.839], [1.181, 8.912, 16.52], [2.048, 0.667, 7.786], [3.734, 3.728, 5.852], [1.379, 9.637, 9.691], [0.396, 8.59, 7.568], [4.088, 7.032, 8.262], [5.14, 9.681, 6.733], [4.251, 5.845, 7.175], [3.909, 4.956, 11.639], [8.368, 9.859, 11.899], [8.808, 4.013, 11.716], [0.239, 7.434, 9.972], [2.339, 7.014, 11.404], [7.866, 5.01, 7.463], [4.957, 4.532, 6.537], [5.914, 10.472, 7.935], [8.334, 10.413, 8.925], [1.022, 4.642, 8.426], [4.654, 8.32, 7.472], [8.452, 1.537, 13.449], [6.433, 9.139, 10.202], [7.579, 8.41, 7.764], [7.849, 2.363, 8.202], [10.278, 4.208, 11.117], [9.134, 9.117, 5.691], [0.224, 5.585, 11.764], [1.551, 3.405, 7.514], [6.999, 4.203, 9.8], [1.189, 8.236, 8.916], [0.179, 0.701, 12.156], [0.705, 7.056, 11.478], [6.39, 8.252, 12.638], [7.139, 3.821, 8.282], [3.679, 8.115, 16.09], [9.204, 5.132, 5.32], [3.2, 5.896, 10.542], [6.347, 9.361, 5.658], [3.873, 10.435, 6.06], [2.23, 5.052, 9.504], [6.748, 9.584, 11.759], [7.524, 7.031, 5.577], [7.196, 6.052, 11.478], [0.79, 3.198, 11.819], [2.306, 0.413, 6.202], [2.039, 1.47, 10.376], [7.704, 5.474, 5.915], [7.001, 9.549, 8.758], [0.225, 5.644, 5.708], [2.143, 3.384, 5.972], [7.676, 8.526, 6.138], [5.615, 3.677, 7.753], [6.231, 4.824, 5.508], [2.024, 1.841, 5.469], [4.502, 6.52, 9.738], [10.373, 1.377, 8.858], [0.423, 7.21, 5.252], [0.58, 5.734, 7.302], [1.295, 9.807, 5.536], [1.266, 4.502, 5.143], [0.193, 8.676, 5.976], [6.869, 6.776, 12.871], [7.338, 4.447, 11.311], [8.785, 1.412, 9.175], [-0.05, 7.852, 12.732], [9.017, 0.852, 12.14], [6.225, 3.726, 12.252], [4.962, 4.59, 12.792], [9.18, 7.237, 22.842], [2.766, 8.422, 18.319], [7.431, 9.99, 24.616], [5.683, 8.701, 24.236], [7.409, 3.189, 20.969], [2.185, 4.717, 22.653], [0.254, 0.799, 21.005], [3.935, 2.307, 24.675], [5.12, 0.768, 19.715], [8.183, 4.986, 18.68], [10.261, 5.879, 20.861], [9.187, 3.459, 24.241], [0.432, 0.873, 23.142], [5.689, 4.709, 22.656], [0.436, 2.307, 24.67], [0.247, 8.358, 20.675], [6.393, 9.312, 15.379], [4.005, 3.264, 20.79], [9.181, 8.702, 24.235], [9.299, 9.955, 20.539], [3.928, 9.992, 24.61], [7.432, 7.55, 24.663], [5.603, 4.244, 18.666], [7.052, 2.595, 16.821], [5.582, 7.998, 19.126], [7.531, 0.438, 21.013], [7.432, 6.118, 23.136], [9.019, 2.22, 17.103], [7.916, 8.661, 17.697], [7.78, 8.512, 20.4], [3.684, 7.627, 19.86], [9.904, 7.101, 18.702], [9.593, 9.322, 16.832], [3.93, 7.552, 24.662], [3.932, 4.747, 24.608], [2.517, 4.425, 20.492], [0.755, 1.605, 19.164], [0.428, 9.993, 24.607], [3.931, 6.12, 23.136], [7.13, 4.579, 16.954], [7.198, 5.867, 20.829], [7.437, 2.305, 24.677], [3.933, 0.873, 23.148], [0.434, 4.748, 24.604], [5.596, 8.484, 16.805], [5.686, 9.96, 22.658], [2.183, 7.24, 22.838], [5.687, 3.456, 24.243], [2.185, 1.988, 22.854], [6.564, 6.558, 17.155], [5.682, 7.234, 22.846], [2.718, 0.894, 18.882], [2.18, 9.963, 22.652], [9.185, 4.712, 22.653], [2.186, 3.459, 24.238], [5.686, 1.984, 22.861], [6.021, 9.627, 20.6], [9.191, 2.431, 19.126], [9.183, 1.988, 22.857], [7.434, 0.871, 23.149], [0.804, 3.433, 20.2], [9.02, 4.133, 16.285], [4.05, 5.897, 20.916], [2.182, 8.704, 24.232], [4.085, 9.037, 21.004], [5.83, 4.242, 20.721], [0.432, 6.122, 23.131], [7.437, 4.746, 24.611], [9.177, 9.963, 22.656], [9.032, 4.061, 20.356], [7.609, 7.046, 18.97], [0.433, 7.552, 24.658], [1.914, 6.527, 16.87], [4.196, 0.847, 18.49], [9.486, 8.409, 14.988], [3.084, 4.267, 18.36], [4.84, 4.317, 16.417], [0.891, 4.594, 16.115], [4.145, 1.448, 14.869], [1.766, 6.514, 19.793], [4.681, 10.287, 17.528], [4.434, 2.227, 17.74], [6.508, 0.932, 14.518], [2.636, 1.734, 12.906], [2.098, 3.022, 14.979], [3.233, 2.414, 14.191], [0.047, 6.144, 14.585], [0.556, 2.481, 17.35], [10.057, 10.419, 18.634], [8.294, 6.704, 13.704], [0.29, 7.02, 19.953], [9.729, 7.267, 14.025], [5.675, 5.865, 13.57], [5.949, 0.283, 12.406], [8.639, 1.698, 10.757], [2.346, 7.984, 16.879], [8.946, 0.497, 16.146], [4.41, 3.798, 17.752]]}, "notes_on_the_results": {"known_limit": "Where our DFT code holds a lanthanide's 4f shell in the core, it uses pslibrary's PAW files with an added f projector. That projector was set by agreement with VASP, so a repeat in VASP isn't wholly independent. "}, "run_times": ["melt and quench of 2 cells with the learned potential PET-MAD, 64 runs (170 atoms): 2,153 to 7,219 s each on 4 vCPUs (AMD EPYC, Intel Xeon).", "r²SCAN relaxation in our DFT code, 128 runs (170 atoms): 154 to 1,458 s each on 16 vCPUs (AMD EPYC, Intel Xeon).", "HSE06 single point in our DFT code, 4 runs (170 atoms): 589 to 889 s each on 16 vCPUs (AMD EPYC, Intel Xeon)."]}